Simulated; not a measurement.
{"formula": "Ni7IrPt4", "space_group": "P-3m1", "property": "plasma frequency and Fermi velocity", "method": {"name": "r²SCAN", "program": "The DFT code and BoltzTraP2 26.3.1", "known_error": "In our tests on 28 metals, its plasma frequencies missed the measured ones by 13% in the median and were mostly too high, most of all in the magnets Fe and FeSn, at 1.7 and 2.6 times the measured."}, "notes": ["BoltzTraP2 interpolated the bands from 1370 irreducible k-points. The sums over the Fermi surface are at 300 K, without spin–orbit coupling. The plasma frequency is Drude's, unscreened. All electrons are taken to have one mean free path λ, which isn't calculated. Correlations that make electrons heavier are left out.", "These are the figures of the magnetic order that is given, and can change much with that order.", "The remaining notes are on the crystal's structure and ground state.", "r²SCAN can give a metal moments that are too large, or that the real one lacks, and can choose the wrong order."], "caution": "The crystal's structure or ground state is in some doubt; see the notes after the results.", "structure": {"cell": {"a": 2.668, "c": 25.023}, "sites": [["Ni", "1a", 0, 0, 0], ["Ni", "2c", 0, 0, 0.2467], ["Ni", "2d", "1/3", "2/3", 0.1713], ["Ni", "2d", "1/3", "2/3", 0.418], ["Ir", "1b", 0, 0, 0.5], ["Pt", "2d", "1/3", "2/3", 0.6674], ["Pt", "2d", "1/3", "2/3", 0.9148]], "relaxed_in": "r²SCAN", "starting_structure": "a calculated one from the Alexandria database"}, "values": {"plasma_frequency_eV": 5.46, "rms_fermi_velocity_1e5_m_per_s": 4.53, "resistivity_times_mean_free_path_1e-16_ohm_m2": 8.26, "lowest_plasma_frequency_eV": 2.09, "highest_plasma_frequency_eV": 6.53, "resistivity_times_mean_free_path_along_best_axis_1e-16_ohm_m2": 5.84, "resistivity_times_mean_free_path_along_worst_axis_1e-16_ohm_m2": 48.1}, "ground_state": {"method": "r²SCAN", "program": "dft", "energy_above_hull_meV_per_atom": 62, "magnetic_order": "antiferromagnetic", "kind_of_order_is_decided_in_this_method": false}, "notes_on_the_results": {"notes": ["The plasma frequency is 6.53 eV in the ab plane and 2.09 along c, with a root mean square of 5.46. On their own k-mesh, these sums have 0.72 states per eV and atom at the Fermi level.", "The resistivity times λ is 5.84 × 10⁻¹⁶ Ω m² in the ab plane and 48.1 along c, with a harmonic mean of 8.26.", "The remaining notes are on the crystal's structure and ground state.", "The magnetic order is undecided, since the lowest states are too close to rank with confidence."]}, "run_times": {"this_property": ["r²SCAN single point with band energies, 24 runs (24 atoms, 361 k-points, spin-polarised): from 42 s (bands at 114 k-points) to 4.2 min (bands at 160 k-points) on 16 vCPUs, summing to 45 min.", "BoltzTraP2, band interpolation and Boltzmann transport, 5 runs (24 atoms, 78 bands): from 21 s (547 irreducible k-points) to 40 s (1,370 irreducible k-points) on 4 vCPUs (AMD EPYC), summing to 2.5 min.", "Together these used 12 vCPU-hours."]}}